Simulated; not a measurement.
{"formula": "Ti3GaC", "space_group": "C2/m", "property": "plasma frequency and Fermi velocity", "method": {"name": "r²SCAN", "program": "The DFT code and BoltzTraP2 26.3.1", "known_error": "In our tests on 28 metals, its plasma frequencies missed the measured ones by 13% in the median and were mostly too high, most of all in the magnets Fe and FeSn, at 1.7 and 2.6 times the measured."}, "notes": ["BoltzTraP2 interpolated the bands from 473 irreducible k-points. The sums over the Fermi surface are at 300 K, without spin–orbit coupling. The plasma frequency is Drude's, unscreened. All electrons are taken to have one mean free path λ, which isn't calculated. Correlations that make electrons heavier are left out."], "caution": "The crystal's structure or ground state is in some doubt; see the notes after the results.", "structure": {"cell": {"a": 10.648, "b": 3.112, "c": 8.849, "beta": 104.41}, "sites": [["Ti", "4i", 0.1042, 0, 0.1673], ["Ti", "4i", 0.1864, 0, 0.612], ["Ti", "4i", 0.3513, 0, 0.0972], ["Ga", "4i", 0.464, 0, 0.6223], ["C", "4i", 0.269, 0, 0.8536]], "relaxed_in": "r²SCAN", "starting_structure": "a calculated one from the Alexandria database"}, "values": {"plasma_frequency_eV": 3.14, "rms_fermi_velocity_1e5_m_per_s": 2.83, "resistivity_times_mean_free_path_1e-16_ohm_m2": 15.2, "lowest_plasma_frequency_eV": 1.75, "highest_plasma_frequency_eV": 4.78, "resistivity_times_mean_free_path_along_best_axis_1e-16_ohm_m2": 7.19, "resistivity_times_mean_free_path_along_worst_axis_1e-16_ohm_m2": 39.9}, "ground_state": {"method": "r²SCAN", "program": "dft", "energy_above_hull_meV_per_atom": 78, "magnetic_order": "none"}, "notes_on_the_results": {"notes": ["The plasma frequency is 4.78 eV along b, 1.93 at 9° from the normal to the ab plane and 1.75 at 9° from a, with a root mean square of 3.14. On their own k-mesh, these sums have 0.67 states per eV and atom at the Fermi level.", "The resistivity times λ is 7.19 × 10⁻¹⁶ Ω m² along b, 30.7 at 15° from the normal to the ab plane and 39.9 at 15° from a, with a harmonic mean of 15.2.", "The remaining notes are on the crystal's structure and ground state.", "The crystal lies 78 meV per atom above another structure of this formula, one from OQMD in space group Cmcm."]}, "run_times": {"this_property": ["r²SCAN single point with band energies, 3 runs (10 atoms, 400 k-points): from 10 s (bands at 157 k-points) to 28 s (bands at 473 k-points) on 16 vCPUs (Intel Xeon), summing to 58 s.", "BoltzTraP2, band interpolation and Boltzmann transport, 2 runs (10 atoms, 7 bands): 3 s (157 irreducible k-points) and 4 s (473 irreducible k-points) on 4 vCPUs (AMD EPYC).", "Together these used 16 vCPU-minutes."]}}